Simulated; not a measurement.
{"series": "Wet etching by peracetic acid, as an oxidant, with 3 further water molecules: Si–SiH₃, with SiH₃ or OSiH₃ on the centre", "what_changes": "the number of OSiH₃ groups on the centre", "about": "These values are gathered from the members' own records, and the series may have further members that aren't given here. A pair of members is compared in the methods that have both. The methods disagree on it if two put it in opposite orders, each by more than any stated margin, and it's otherwise too close to tell if one is within that margin. Signs are counted likewise. A percentage is null where the mean size is within the margin. Agreement between methods doesn't show that they're right.", "quantities": [{"quantity": "the free-energy barrier at 25 °C, in kJ/mol, as the largest rise from the separate reactants, their complex or an intermediate", "methods_and_checks": ["Each cluster is a free molecule, whose name gives the bond that breaks after a dash, or as atoms 1 and 2 of its SMILES, and one step's rate isn't a film's etch rate. The functionals' values are def2-TZVPD single points by PySCF 2.15.1, in SMD water unless another continuum is named, on B3LYP-D4's structures, which a learned potential proposed, and with B3LYP-D4's vibrations. Any CCSD(T) is Psi4 1.11's DLPNO, with MP2's correction to the basis limit and ωB97M-V's solvation. The separate reactants are the cluster alone, and the etchant with its waters, each at 1 mol/L but for water, which is pure. Every method's barrier is along the path whose top is the lowest found by ωB97M-V, though it may start from a minimum beside that path, and every method's highest free energy is on that same path, which needn't be the lowest by the other methods. These calculations missed their check against measurements. ωB97M-V's barriers are 13 kJ/mol (17%) off on average for molecules in water, and order 49 of 53 clearly different pairs rightly, but its differences are about as far off as the measured ones are large. Against films' etch rates it's 27 kJ/mol (30%) off for Si, Ge and their compounds, and 44 (54%) too low for metals' oxides. It orders only 24 of 35 clear pairs of films rightly, and wrongly makes nitride faster than silica in dilute HF, and Ge slower than Si in H₂O₂.", "In our oxidations by peroxides, ωB97M-V is on average 14 kJ/mol (about 12% of the barrier) above CCSD(T) at 100 highest saddles whose O–O is over 1.7 Å, by up to 49, but on average level with it at 292 shorter ones. So a barrier with a long O–O is probably too high, and its choice between two mechanisms with unlike O–O lengths is unreliable.", "The products' complex is the lowest oxidised form that was found, which may lie further steps beyond the last saddle."], "members": [{"member": "Si(SiH₃)₃–SiH₃", "note": "Oxidation in one step.", "ωB97M-V": 108.0, "PBE0-D3(BJ)": 96.6, "r²SCAN-D4": 69.3, "LC-ωPBE-D3(BJ)": 126.6, "ωB97M-V in C-PCM": 127.4}, {"member": "Si(OSiH₃)(SiH₃)₂–SiH₃", "note": "Oxidation in several steps.", "ωB97M-V": 96.4, "PBE0-D3(BJ)": 88.6, "r²SCAN-D4": 62.4, "LC-ωPBE-D3(BJ)": 114.2, "ωB97M-V in C-PCM": 115.3}, {"member": "Si(OSiH₃)₂(SiH₃)–SiH₃", "note": "Oxidation in several steps.", "ωB97M-V": 88.1, "PBE0-D3(BJ)": 81.4, "r²SCAN-D4": 64.2, "LC-ωPBE-D3(BJ)": 106.3, "ωB97M-V in C-PCM": 98.9}, {"member": "Si(OSiH₃)₃–SiH₃", "note": "Oxidation in several steps.", "ωB97M-V": 85.5, "PBE0-D3(BJ)": 77.7, "r²SCAN-D4": 65.4, "LC-ωPBE-D3(BJ)": 100.3, "ωB97M-V in C-PCM": 96.8}], "agreement": {"margin": 4.0, "all methods": {"on_each_member's_sign": {"agree": 4, "disagree": 0}, "on_each_pair's_order": {"agree": 2, "disagree": 0, "too_close_to_tell": 4}}, "PBE0-D3(BJ) against ωB97M-V": {"on_each_member's_sign": {"agree": 4, "disagree": 0}, "on_each_pair's_order": {"agree": 5, "disagree": 0, "too_close_to_tell": 1}, "mean_difference": -8.43, "mean_absolute_difference_as_percent_of_the_mean_size": 8.9, "mean_absolute_difference_in_changes_between_members_as_percent_of_their_mean_size": 18.6}, "r²SCAN-D4 against ωB97M-V": {"on_each_member's_sign": {"agree": 4, "disagree": 0}, "on_each_pair's_order": {"agree": 2, "disagree": 0, "too_close_to_tell": 4}, "mean_difference": -29.2, "mean_absolute_difference_as_percent_of_the_mean_size": 30.9, "mean_absolute_difference_in_changes_between_members_as_percent_of_their_mean_size": 86.9}, "LC-ωPBE-D3(BJ) against ωB97M-V": {"on_each_member's_sign": {"agree": 4, "disagree": 0}, "on_each_pair's_order": {"agree": 5, "disagree": 0, "too_close_to_tell": 1}, "mean_difference": 17.3, "mean_absolute_difference_as_percent_of_the_mean_size": 18.4, "mean_absolute_difference_in_changes_between_members_as_percent_of_their_mean_size": 15.6}, "ωB97M-V in C-PCM against ωB97M-V": {"on_each_member's_sign": {"agree": 4, "disagree": 0}, "on_each_pair's_order": {"agree": 5, "disagree": 0, "too_close_to_tell": 1}, "mean_difference": 15.1, "mean_absolute_difference_as_percent_of_the_mean_size": 16.0, "mean_absolute_difference_in_changes_between_members_as_percent_of_their_mean_size": 44.1}}}, {"quantity": "the path's highest free energy above the separate reactants at 25 °C, in kJ/mol", "methods_and_checks": ["Each cluster is a free molecule, whose name gives the bond that breaks after a dash, or as atoms 1 and 2 of its SMILES, and one step's rate isn't a film's etch rate. The functionals' values are def2-TZVPD single points by PySCF 2.15.1, in SMD water unless another continuum is named, on B3LYP-D4's structures, which a learned potential proposed, and with B3LYP-D4's vibrations. Any CCSD(T) is Psi4 1.11's DLPNO, with MP2's correction to the basis limit and ωB97M-V's solvation. The separate reactants are the cluster alone, and the etchant with its waters, each at 1 mol/L but for water, which is pure. Every method's barrier is along the path whose top is the lowest found by ωB97M-V, though it may start from a minimum beside that path, and every method's highest free energy is on that same path, which needn't be the lowest by the other methods. These calculations missed their check against measurements. ωB97M-V's barriers are 13 kJ/mol (17%) off on average for molecules in water, and order 49 of 53 clearly different pairs rightly, but its differences are about as far off as the measured ones are large. Against films' etch rates it's 27 kJ/mol (30%) off for Si, Ge and their compounds, and 44 (54%) too low for metals' oxides. It orders only 24 of 35 clear pairs of films rightly, and wrongly makes nitride faster than silica in dilute HF, and Ge slower than Si in H₂O₂.", "In our oxidations by peroxides, ωB97M-V is on average 14 kJ/mol (about 12% of the barrier) above CCSD(T) at 100 highest saddles whose O–O is over 1.7 Å, by up to 49, but on average level with it at 292 shorter ones. So a barrier with a long O–O is probably too high, and its choice between two mechanisms with unlike O–O lengths is unreliable.", "The products' complex is the lowest oxidised form that was found, which may lie further steps beyond the last saddle."], "members": [{"member": "Si(SiH₃)₃–SiH₃", "ωB97M-V": 108.0, "PBE0-D3(BJ)": 96.6, "r²SCAN-D4": 69.3, "LC-ωPBE-D3(BJ)": 126.6, "ωB97M-V in C-PCM": 127.4}, {"member": "Si(OSiH₃)(SiH₃)₂–SiH₃", "ωB97M-V": 96.4, "PBE0-D3(BJ)": 88.6, "r²SCAN-D4": 62.4, "LC-ωPBE-D3(BJ)": 114.2, "ωB97M-V in C-PCM": 115.3}, {"member": "Si(OSiH₃)₂(SiH₃)–SiH₃", "ωB97M-V": 88.1, "PBE0-D3(BJ)": 81.4, "r²SCAN-D4": 64.2, "LC-ωPBE-D3(BJ)": 106.3, "ωB97M-V in C-PCM": 98.9}, {"member": "Si(OSiH₃)₃–SiH₃", "ωB97M-V": 85.5, "PBE0-D3(BJ)": 77.7, "r²SCAN-D4": 65.4, "LC-ωPBE-D3(BJ)": 100.3, "ωB97M-V in C-PCM": 96.8}], "agreement": {"margin": 4.0, "all methods": {"on_each_member's_sign": {"agree": 4, "disagree": 0}, "on_each_pair's_order": {"agree": 2, "disagree": 0, "too_close_to_tell": 4}}, "PBE0-D3(BJ) against ωB97M-V": {"on_each_member's_sign": {"agree": 4, "disagree": 0}, "on_each_pair's_order": {"agree": 5, "disagree": 0, "too_close_to_tell": 1}, "mean_difference": -8.43, "mean_absolute_difference_as_percent_of_the_mean_size": 8.9, "mean_absolute_difference_in_changes_between_members_as_percent_of_their_mean_size": 18.6}, "r²SCAN-D4 against ωB97M-V": {"on_each_member's_sign": {"agree": 4, "disagree": 0}, "on_each_pair's_order": {"agree": 2, "disagree": 0, "too_close_to_tell": 4}, "mean_difference": -29.2, "mean_absolute_difference_as_percent_of_the_mean_size": 30.9, "mean_absolute_difference_in_changes_between_members_as_percent_of_their_mean_size": 86.9}, "LC-ωPBE-D3(BJ) against ωB97M-V": {"on_each_member's_sign": {"agree": 4, "disagree": 0}, "on_each_pair's_order": {"agree": 5, "disagree": 0, "too_close_to_tell": 1}, "mean_difference": 17.3, "mean_absolute_difference_as_percent_of_the_mean_size": 18.4, "mean_absolute_difference_in_changes_between_members_as_percent_of_their_mean_size": 15.6}, "ωB97M-V in C-PCM against ωB97M-V": {"on_each_member's_sign": {"agree": 4, "disagree": 0}, "on_each_pair's_order": {"agree": 5, "disagree": 0, "too_close_to_tell": 1}, "mean_difference": 15.1, "mean_absolute_difference_as_percent_of_the_mean_size": 16.0, "mean_absolute_difference_in_changes_between_members_as_percent_of_their_mean_size": 44.1}}}, {"quantity": "the free energy of the whole reaction with the neutral reagent, between separate molecules with no explicit water at 25 °C, in kJ/mol", "methods_and_checks": ["Each cluster is a free molecule, whose name gives the bond that breaks after a dash, or as atoms 1 and 2 of its SMILES, and one step's rate isn't a film's etch rate. The functionals' values are def2-TZVPD single points by PySCF 2.15.1, in SMD water unless another continuum is named, on B3LYP-D4's structures, which a learned potential proposed, and with B3LYP-D4's vibrations. Any CCSD(T) is Psi4 1.11's DLPNO, with MP2's correction to the basis limit and ωB97M-V's solvation. The separate reactants are the cluster alone, and the etchant with its waters, each at 1 mol/L but for water, which is pure.", "Against eight measured equilibria, ωB97M-V's net reactions are 28 kJ/mol (109%) too favourable for the four in which HF replaces a borate's OH, and 6 (47%) off on average for the rest."], "members": [{"member": "Si(SiH₃)₃–SiH₃", "ωB97M-V": -468.3, "PBE0-D3(BJ)": -439.6, "r²SCAN-D4": -445.5, "LC-ωPBE-D3(BJ)": -458.2, "CCSD(T)": -472.4, "ωB97M-V in C-PCM": -468.4}, {"member": "Si(OSiH₃)(SiH₃)₂–SiH₃", "ωB97M-V": -520.6, "PBE0-D3(BJ)": -490.6, "r²SCAN-D4": -497.4, "LC-ωPBE-D3(BJ)": -510.1, "CCSD(T)": -526.3, "ωB97M-V in C-PCM": -520.8}, {"member": "Si(OSiH₃)₂(SiH₃)–SiH₃", "ωB97M-V": -552.8, "PBE0-D3(BJ)": -522.8, "r²SCAN-D4": -531.4, "LC-ωPBE-D3(BJ)": -542.3, "CCSD(T)": -558.9, "ωB97M-V in C-PCM": -552.4}, {"member": "Si(OSiH₃)₃–SiH₃", "ωB97M-V": -548.8, "PBE0-D3(BJ)": -520.8, "r²SCAN-D4": -530.1, "LC-ωPBE-D3(BJ)": -538.1, "CCSD(T)": -556.5, "ωB97M-V in C-PCM": -549.7}], "agreement": {"margin": 4.0, "all methods": {"on_each_member's_sign": {"agree": 4, "disagree": 0}, "on_each_pair's_order": {"agree": 5, "disagree": 0, "too_close_to_tell": 1}}, "PBE0-D3(BJ) against ωB97M-V": {"on_each_member's_sign": {"agree": 4, "disagree": 0}, "on_each_pair's_order": {"agree": 5, "disagree": 0, "too_close_to_tell": 1}, "mean_difference": 29.2, "mean_absolute_difference_as_percent_of_the_mean_size": 5.6, "mean_absolute_difference_in_changes_between_members_as_percent_of_their_mean_size": 2.6}, "r²SCAN-D4 against ωB97M-V": {"on_each_member's_sign": {"agree": 4, "disagree": 0}, "on_each_pair's_order": {"agree": 5, "disagree": 0, "too_close_to_tell": 1}, "mean_difference": 21.5, "mean_absolute_difference_as_percent_of_the_mean_size": 4.1, "mean_absolute_difference_in_changes_between_members_as_percent_of_their_mean_size": 5.3}, "LC-ωPBE-D3(BJ) against ωB97M-V": {"on_each_member's_sign": {"agree": 4, "disagree": 0}, "on_each_pair's_order": {"agree": 5, "disagree": 0, "too_close_to_tell": 1}, "mean_difference": 10.4, "mean_absolute_difference_as_percent_of_the_mean_size": 2.0, "mean_absolute_difference_in_changes_between_members_as_percent_of_their_mean_size": 0.6}, "CCSD(T) against ωB97M-V": {"on_each_member's_sign": {"agree": 4, "disagree": 0}, "on_each_pair's_order": {"agree": 5, "disagree": 0, "too_close_to_tell": 1}, "mean_difference": -5.9, "mean_absolute_difference_as_percent_of_the_mean_size": 1.1, "mean_absolute_difference_in_changes_between_members_as_percent_of_their_mean_size": 4.0}, "ωB97M-V in C-PCM against ωB97M-V": {"on_each_member's_sign": {"agree": 4, "disagree": 0}, "on_each_pair's_order": {"agree": 5, "disagree": 0, "too_close_to_tell": 1}, "mean_difference": -0.2, "mean_absolute_difference_as_percent_of_the_mean_size": 0.1, "mean_absolute_difference_in_changes_between_members_as_percent_of_their_mean_size": 1.4}}}]}